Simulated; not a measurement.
{"formula": "CoScF5", "space_group": "C2/c", "property": "relaxed structure and formation energy", "method": {"name": "r²SCAN+U (U = 2.3 eV on Co)", "program": "dft", "known_error": "On oxides and halides with a U in our tests, it missed measured formation enthalpies by 0.03 eV per atom and volumes by 1% on average. Its competing phases and elements may have used any of our builds. Put on one zero, their energies agreed within 0.13 meV per atom in nine of ten, but about one magnetic run in fifty ended in another state."}, "notes": ["A learned potential took the relaxation's first steps, and DFT finished it. No distortion of lower symmetry was looked for, except any that an order of spins or orbitals brings, so the crystal may be unstable against one.", "The hull is built from a list of measured and predicted phases of these elements, in the same method. Most of those were relaxed by a learned potential and then loosely by DFT, which in a few left the potential's cell as it was.", "The energies of the metals with a U, and of O₂, F₂ and Cl₂, each have a shift that is fitted to measured formation enthalpies.", "In our tests on fluorides of Cr and Co, the method favoured the metal's higher valence by about 0.2 eV per metal atom, which bears on the energy above the hull.", "A label such as F1 counts that element's sites, in the structure's order.", "The formation energy is relative to Co's fitted energy, hcp Sc (ferromagnetic in r²SCAN, unlike the real metal; the moments lower that metal by about 40 meV per Sc atom) and F₂'s fitted energy.", "Our list of phases has no other structure of this formula, so none was compared.", "In our tests on five chlorides and bromides, the gap in r²SCAN with a U was up to 1.5 eV too narrow. We have tested no fluoride, whose gap may be several eV too narrow.", "r²SCAN+U can choose the wrong magnetic order, or give one to a crystal that really has none."], "caution": "Some of these results are doubtful; see the notes after them.", "values": {"formation_energy_eV_per_atom": -3.372, "energy_above_hull_meV_per_atom": 82, "band_gap_eV": 4.19, "gap_is_direct": false, "least_direct_gap_eV": 4.2, "density_g_per_cm3": 3.49, "volume_Å3_per_atom": 13.53, "magnetic_order": "antiferromagnetic", "kind_of_order_is_decided_in_this_method": true, "net_moment_μB_per_formula_unit": 0.0, "dimensions_of_bonding": 3, "is_polar": false, "nearest_neighbours_Å": {"Co–F": 1.95, "Sc–F": 1.98}, "neighbours": {"Co": "7 F (5 at 1.95 to 2.23 and 2 at 2.65 Å) [distorted CoF₇ pentagonal bipyramid]", "Sc": "6 F (2 at 1.98, 2 at 2.00 and 2 at 2.06 Å) [ScF₆ octahedron, angles 83 to 97°]", "F1": "2 Sc at 2.06 Å and 1 Co at 2.23 Å", "F2": "1 Sc at 2.00 Å and 2 Co at 2.03 and 2.65 Å", "F3": "1 Co at 1.95 Å and 1 Sc at 1.98 Å (Co–F–Sc 166°)"}, "shortest_distances_of_other_pairs_Å": {"Co–Sc": 3.55, "Sc–Sc": 3.84, "Co–Co": 3.86}, "lowest_mixture_of_other_formulas": [{"formula": "ScF3", "space_group": "Pm-3m", "share_of_atoms": 0.571, "formation_energy_eV_per_atom": -4.272, "structure_is_from": "the Materials Project"}, {"formula": "CoF2", "space_group": "P4_2/mnm", "share_of_atoms": 0.429, "formation_energy_eV_per_atom": -2.363, "structure_is_from": "the Materials Project"}], "energy_above_that_mixture_meV_per_atom": 82}, "structure": {"cell": {"a": 8.688, "b": 6.324, "c": 7.676, "beta": 116.09}, "sites": [["Co", "4e", 0, 0.4715, 0.25], ["Sc", "4a", 0, 0, 0], ["F", "4e", 0, 0.1194, 0.25], ["F", "8f", 0.0312, 0.3037, 0.9512], ["F", "8f", 0.2492, 0.4512, 0.361]], "relaxed_in": "r²SCAN+U (U = 2.3 eV on Co)", "before_relaxation": {"source": "a calculated one from the Alexandria database", "space_group": "C2/c", "cell": {"a": 8.796, "b": 6.423, "c": 7.803, "beta": 116.49}, "sites": [["Co", "4e", 0, 0.4772, 0.25], ["Sc", "4a", 0, 0, 0], ["F", "4e", 0, 0.1167, 0.25], ["F", "8f", 0.0266, 0.3019, 0.9491], ["F", "8f", 0.248, 0.457, 0.3623]]}}, "notes_on_the_results": {"notes": ["Through its 7 F, Co shares edges with 2 Co and 2 Sc, and corners with 4 Sc. Through its 6 F, Sc shares edges with 2 Co, and corners with 4 Co and 2 Sc (Sc–F–Sc 137°).", "Occupations of the d shells' natural orbitals, out of 1 for each spin, with U = 2.3 eV on Co: Co, majority 1.00 × 4, 0.99 and minority 1.00 × 2, 0.09, 0.05, 0.03.", "The electrons with a U may settle in several states, and this is the lowest that a search found in this cell.", "The band gap is indirect, from the zone-boundary point k = (1, 0, 0) to Γ. The least direct gap lies at the zone-boundary point k = (1, 0, 0). Here k is in the reciprocal axes of the conventional cell."]}, "run_times": {"relaxation_and_ground_state": ["The learned potential PET-OMat, first guess at the structure, which DFT may not use (14 atoms): 11 s on 4 vCPUs (Intel Xeon).", "r²SCAN+U single point, 13 runs (14 atoms): from 9 s (63 k-points, light settings) to 22 s (60 k-points, spin-polarised) on 4 vCPUs (AMD EPYC), summing to 3.5 min.", "r²SCAN+U single point, 10 runs (spin-polarised): from 11 s (28 atoms, 30 k-points, light settings) to 18 s (28 atoms, 36 k-points, light settings) on 16 vCPUs (AMD EPYC), summing to 2.4 min.", "r²SCAN+U search for the lowest filling of the orbitals, 2 runs (14 atoms, 16 k-points, spin-polarised, light settings): 17 s to 4.8 min each on 4 vCPUs (AMD EPYC).", "r²SCAN+U relaxation (14 atoms, 60 k-points, spin-polarised, 6 steps): 19 s on 16 vCPUs (AMD EPYC).", "r²SCAN+U single point with band energies, 2 runs (14 atoms, 245 k-points, spin-polarised): 13 s (bands at 27 k-points) and 34 s (bands at 121 k-points) on 16 vCPUs (AMD EPYC).", "Together these used 92 vCPU-minutes."]}}